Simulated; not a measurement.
{"formula": "USn2Se4", "space_group": "Pbam", "property": "electric field gradients and quadrupole couplings", "method": {"name": "r²SCAN+rVV10", "program": "dft", "known_error": "In our tests on 74 crystals, none a known magnet or with a U, 83 quadrupole couplings lay typically 10% from the measured ones, but small ones can be far off, and in four salts with nearly degenerate d orbitals Fe's Mössbauer splittings were mostly 1.6 to 3 times too large."}, "notes": ["The gradients are for atoms at rest. Vzz is the tensor's principal value of largest size. A site's number counts its element's sites in the structure's order.", "Spin–orbit coupling is left out, which can move the gradients at and beside U and Sn. In our tests it moved some heavy elements' by next to nothing, and Bi's in Bi₂Se₃ by over half.", "The gradients are those of the magnetic state, whose order, uneven filling of the orbitals or slight distortion can give a site a gradient or an asymmetry that the structure's symmetry forbids. Where it makes a site's atoms differ, the largest is given.", "The remaining notes are on the crystal's structure and ground state.", "A partly filled 5f shell has several states in r²SCAN, and a calculation can end in one that is up to 0.1 eV per atom above the lowest, with another gap and another ranking of the magnetic orders.", "The ground state's moments on uranium are the spins alone, without the orbital moments that spin–orbit coupling brings. The real moments on uranium, and their order, may be quite different, or they may vanish.", "r²SCAN puts the filled 5f levels of uranium too high and the empty ones too low, so the real gap may be much wider than r²SCAN's.", "With spin–orbit coupling a gap in r²SCAN+rVV10 is usually too narrow, so it needn't be nearer the real one than the gap without.", "r²SCAN+rVV10 can choose the wrong magnetic order, or give one to a crystal that really has none."], "caution": "The crystal's structure or ground state is in some doubt; see the notes after the results.", "structure": {"cell": {"a": 7.88, "b": 13.058, "c": 4.151}, "sites": [["U", "2a", 0, 0, 0], ["Sn", "4h", 0.1575, 0.3418, 0.5], ["Se", "4g", 0.1193, 0.7965, 0], ["Se", "4h", 0.2389, 0.0421, 0.5]], "relaxed_in": "r²SCAN+rVV10", "starting_structure": "a calculated one from the Alexandria database"}, "values": {"sites": {"U": {"Vzz_1e21_V_per_m2": null}, "Sn": {"Vzz_1e21_V_per_m2": -6.87, "asymmetry": 0.0}, "Se1": {"Vzz_1e21_V_per_m2": -18.2, "asymmetry": 0.35, "Vzz_axis": "towards a neighbouring U"}, "Se2": {"Vzz_1e21_V_per_m2": 17.4, "asymmetry": 0.3, "Vzz_axis": "towards a neighbouring Sn"}}}, "ground_state": {"method": "r²SCAN+rVV10", "program": "dft", "energy_above_hull_meV_per_atom": 39, "magnetic_order": "ferromagnetic", "kind_of_order_is_decided_in_this_method": false}, "notes_on_the_results": {"notes": ["In 10²¹ V/m², Vzz comes out as +13.9 (asymmetry 0.71) at U. That isn't given as a value, since the f shell may be partly filled, and this calculation can't be relied on for which of its orbitals are filled.", "By Löwdin's projections, Se1's p orbital along the axis of Vzz holds 1.60 electrons, and the two across it 1.43 each on average; Se2's p orbital along the axis of Vzz holds 1.38 electrons, and the two across it 1.55 each on average. These counts move charge from anions to cations, so they compare only between sites with like neighbours, and to about 0.03 electron. In our tests an imbalance of under 0.2 electron followed the gradient poorly.", "The remaining notes are on the crystal's structure and ground state.", "The magnetic order is undecided, since the lowest states are too close to rank with confidence.", "The magnetic order is in doubt, since the runs that ranked the orders may have filled the orbitals differently."]}, "run_times": {"this_property": ["r²SCAN+rVV10 single point with electric field gradients (14 atoms, 210 k-points, spin-polarised): 3.1 min on 16 vCPUs (Intel Xeon).", "r²SCAN+rVV10 single point (14 atoms, 210 k-points, spin-polarised): 74 s on 16 vCPUs (AMD EPYC).", "Together these used 69 vCPU-minutes."]}}